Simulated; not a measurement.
{"material": "AlN with Li on 2.08% of the cation sites and Hf on 4.17% of the cation sites, stress-free", "series": ["AlN with 1 Li on cation sites and 2 X on cation sites, in a cell of 48 formula units, stress-free: the element X changes", "AlN with n Li on cation sites and 2n Hf on cation sites, in a cell of 48 formula units, stress-free: the number n changes"], "method": "Plane-wave PAW DFT in our DFT code, with static nuclei, in a neutral periodic cell of 48 formula units, Al45Hf2LiN48. Structures were searched with the learned potential PET-MAD, which also proposed the steps, and relaxed on r²SCAN+rVV10's forces at the k-point (¼, ¼, ¼). Values in r²SCAN, PBEsol and LDA are each relaxed again in that functional, on its own lattice, and HSE06's are single points on the r²SCAN+rVV10 structures. Energies, gaps and charges are taken on four k-points that include Γ, after a search for lower electronic states, which also tries spin in the main method, and in the others if the gap is narrow. A gap is between the last filled and the first empty level there, a defect's included. The smooth cutoff is centred at 570 eV, or 510 eV in HSE06. The cell's size and c/a are free, and it keeps its hexagonal or cubic shape. The cations are in one fixed quasi-random arrangement. Coordinations are Hoppe's effective ones, with their weighted bond lengths. The layered structure is the wurtzite's own cell, relaxed with each column's mean buckling held at zero, so it needn't be a minimum. Rock salt and zinc blende have a quasi-random arrangement of their own. Two cells' levels are lined up by the mean electrostatic potential at their N atoms. There is no vibrational, surface or interface energy.", "known_errors": ["The checks against measurements give mean differences, for r²SCAN+rVV10 unless another method is named. Our marks were set beforehand. A value's is in brackets, and changes between compositions or stresses have to be within 50% of their size, with 80% going the right way.", "The lattice constant a, against AlScN and GaScN films: 0.8% off on 13 values (mark 1%); the changes are 31% off; 9 of 9 go the right way. This met our marks.", "The ratio c/a, against AlScN, AlBN, GaScN and ZnMgO films: 0.9% off on 20 values (mark 1.5%); the changes are 33% off; 12 of 12 go the right way. This met our marks.", "The HSE06 gap, against AlScN, AlBN, AlYN and ZnMgO films: 12% off on 13 values (mark 10%); the changes are 39% off; 7 of 8 go the right way. This missed our marks.", "The dopant's share past which rock salt is lower than wurtzite, against where it first appears in films: 33% off on 4 values (mark 25%). This missed our marks. It's 49% against 35 to 40% in AlScN, 37% against 58% in ZnMgO, and 19% against 30% in AlCrN.", "Other dopants weren't checked, nor the effects of vacancies or strain.", "VASP's r²SCAN+rVV10 differs by 1% on 7 energies (of 339 meV per formula unit on average).", "In undoped crystals, on 33 energies (of 350 meV per formula unit on average), the differences from the RPA are 3% for r²SCAN+rVV10, 5% for r²SCAN, 9% for PBEsol, 6% for LDA and 4% for HSE06.", "A doped cell's stress-free phases are searched twice, the second time harder. So a lower form may remain.", "Another quasi-random arrangement of the dopants changed 36 energies between phases by 5% on average, and 27 meV per formula unit at most."], "energy_over_the_wurtzite_phase_meV_per_formula_unit": {"layered hexagonal (held flat)": {"r²SCAN+rVV10": 175.8, "r²SCAN": 185.8, "PBEsol": 142.8, "LDA": 138.6, "HSE06": 173.6, "methods_agree_on_the_sign": "yes"}, "rock salt": {"r²SCAN+rVV10": 261.9, "r²SCAN": 303.8, "PBEsol": 172.1, "LDA": 157.7, "HSE06": 254.1, "methods_agree_on_the_sign": "yes"}, "zinc blende": {"r²SCAN+rVV10": 62.1, "r²SCAN": 62.3, "PBEsol": 57.6, "LDA": 58.6, "HSE06": 67.0, "methods_agree_on_the_sign": "yes"}}, "lowest_of_these": {"r²SCAN+rVV10": "wurtzite", "r²SCAN": "wurtzite", "PBEsol": "wurtzite", "LDA": "wurtzite", "HSE06": "wurtzite"}, "changes": {"from": "AlN, stress-free", "the layered hexagonal (held flat) phase's energy over the wurtzite phase's, in meV per formula unit": {"r²SCAN+rVV10": -41.6, "r²SCAN": -41.6, "PBEsol": -41.9, "LDA": -42.6, "HSE06": -42.3, "methods_agree_on_the_sign": "yes"}, "the rock salt phase's energy over the wurtzite phase's, in meV per formula unit": {"r²SCAN+rVV10": -39.0, "r²SCAN": -38.4, "PBEsol": -36.6, "LDA": -36.3, "HSE06": -36.3, "methods_agree_on_the_sign": "yes"}, "the zinc blende phase's energy over the wurtzite phase's, in meV per formula unit": {"r²SCAN+rVV10": 14.2, "r²SCAN": 14.0, "PBEsol": 13.1, "LDA": 13.5, "HSE06": 14.7, "methods_agree_on_the_sign": "yes"}, "the wurtzite phase's gap, in eV": {"r²SCAN+rVV10": -1.11, "r²SCAN": -1.1, "PBEsol": -0.92, "LDA": -1.16, "HSE06": -1.02, "methods_agree_on_the_sign": "yes"}, "the wurtzite phase's last filled and first empty levels, in eV": {"HSE06": [0.81, -0.2]}}, "phases": {"wurtzite": {"search": "PET-MAD relaxed 51 starts, of which 51 kept this phase, and r²SCAN+rVV10 refined 2.", "r²SCAN+rVV10": {"a_A": 3.129, "c_A": 4.982, "c_over_a": 1.592, "mean_u": 0.3833, "least_and_most_buckling_of_a_column_A": [0.48, 0.61], "volume_per_cation_site_A3": 21.12, "by_element": {"Al": {"coordination": 4.0, "bond_A": 1.891, "bader_charge_e": 2.5}, "Hf": {"coordination": 4.0, "bond_A": 2.028, "bader_charge_e": 2.33}, "Li": {"coordination": 4.0, "bond_A": 2.031, "bader_charge_e": 0.87}, "N": {"coordination": 4.0, "bond_A": 1.898, "bader_charge_e": -2.46}}}, "r²SCAN": {"a_A": 3.133, "c_A": 4.989}, "PBEsol": {"a_A": 3.138, "c_A": 4.989}, "LDA": {"a_A": 3.113, "c_A": 4.949}, "gap_eV": {"r²SCAN+rVV10": 3.78, "r²SCAN": 3.8, "PBEsol": 3.19, "LDA": 3.26, "HSE06": 4.61}}, "layered hexagonal (held flat)": {"r²SCAN+rVV10": {"a_A": 3.311, "c_A": 4.17, "c_over_a": 1.259, "mean_u": 0.5, "least_and_most_buckling_of_a_column_A": [0.0, 0.0], "volume_per_cation_site_A3": 19.8, "by_element": {"Al": {"coordination": 4.6, "bond_A": 1.947, "bader_charge_e": 2.53}, "Hf": {"coordination": 4.9, "bond_A": 2.066, "bader_charge_e": 2.35}, "Li": {"coordination": 4.8, "bond_A": 2.076, "bader_charge_e": 0.87}, "N": {"coordination": 4.6, "bond_A": 1.953, "bader_charge_e": -2.48}}}, "r²SCAN": {"a_A": 3.315, "c_A": 4.176}, "PBEsol": {"a_A": 3.323, "c_A": 4.174}, "LDA": {"a_A": 3.298, "c_A": 4.134}, "gap_eV": {"r²SCAN+rVV10": 3.64, "r²SCAN": 3.67, "PBEsol": 3.07, "LDA": 3.14, "HSE06": 4.44}, "last_filled_and_first_empty_levels'_shifts_from_the_wurtzite_phase_eV": {"HSE06": [0.47, 0.3]}}, "rock salt": {"search": "PET-MAD relaxed 51 starts, of which 51 kept this phase, and r²SCAN+rVV10 refined 2.", "r²SCAN+rVV10": {"a_A": 4.07, "volume_per_cation_site_A3": 16.85, "by_element": {"Al": {"coordination": 5.9, "bond_A": 2.024, "bader_charge_e": 2.54}, "Li": {"coordination": 6.0, "bond_A": 2.123, "bader_charge_e": 0.88}, "Hf": {"coordination": 5.9, "bond_A": 2.114, "bader_charge_e": 2.4}, "N": {"coordination": 5.9, "bond_A": 2.03, "bader_charge_e": -2.5}}}, "r²SCAN": {"a_A": 4.075}, "PBEsol": {"a_A": 4.079}, "LDA": {"a_A": 4.045}, "gap_eV": {"r²SCAN+rVV10": 2.66, "r²SCAN": 2.69, "PBEsol": 2.16, "LDA": 2.11, "HSE06": 3.42}, "last_filled_and_first_empty_levels'_shifts_from_the_wurtzite_phase_eV": {"HSE06": [0.18, -1.01]}}, "zinc blende": {"search": "PET-MAD relaxed 51 starts, of which 51 kept this phase, and r²SCAN+rVV10 refined 2.", "r²SCAN+rVV10": {"a_A": 4.394, "volume_per_cation_site_A3": 21.21, "by_element": {"Al": {"coordination": 4.0, "bond_A": 1.892, "bader_charge_e": 2.49}, "Li": {"coordination": 4.0, "bond_A": 2.041, "bader_charge_e": 0.87}, "Hf": {"coordination": 4.0, "bond_A": 2.025, "bader_charge_e": 2.29}, "N": {"coordination": 4.0, "bond_A": 1.899, "bader_charge_e": -2.45}}}, "r²SCAN": {"a_A": 4.399}, "PBEsol": {"a_A": 4.404}, "LDA": {"a_A": 4.369}, "gap_eV": {"r²SCAN+rVV10": 2.35, "r²SCAN": 2.38, "PBEsol": 1.86, "LDA": 1.87, "HSE06": 3.06}, "last_filled_and_first_empty_levels'_shifts_from_the_wurtzite_phase_eV": {"HSE06": [0.07, -1.49]}}}, "r²SCAN+rVV10_structure_of_the_wurtzite_phase": {"cell_A": [[9.388, 0.0, 0.0], [0.0, 10.84, 0.0], [0.0, 0.0, 9.963]], "fractional_positions": {"Al": "0.9982 0.0005 0.0017; 0.1650 0.2510 0.0010; 0.0004 0.1667 0.2503; 0.1646 0.4184 0.2496; 0.9949 0.9999 0.5003; 0.1633 0.2557 0.5009; 0.9999 0.1669 0.7509; 0.1618 0.4184 0.7517; 0.9991 0.5010 0.0010; 0.1655 0.7477 0.0022; 0.9955 0.6671 0.2487; 0.1611 0.9124 0.2437; 0.9976 0.5004 0.4992; 0.1620 0.7449 0.4994; 0.9990 0.6671 0.7504; 0.1622 0.9150 0.7556; 0.3338 0.9982 0.0052; 0.5014 0.2486 0.0056; 0.3312 0.1708 0.2454; 0.5031 0.4187 0.2511; 0.5035 0.2506 0.4948; 0.3302 0.1639 0.7560; 0.3308 0.5020 0.0052; 0.5010 0.7483 0.0036; 0.3357 0.6693 0.2488; 0.5050 0.9114 0.2440; 0.3293 0.5037 0.4939; 0.5056 0.7441 0.4984; 0.3300 0.6722 0.7508; 0.5028 0.9143 0.7547; 0.6681 0.9996 0.0010; 0.8338 0.2507 0.0017; 0.6685 0.1659 0.2492; 0.8321 0.4163 0.2487; 0.6724 0.9985 0.4998; 0.8339 0.2499 0.4996; 0.6703 0.1614 0.7513; 0.8383 0.4163 0.7517; 0.6703 0.5030 0.0084; 0.8334 0.7502 0.0039; 0.8340 0.9141 0.2483; 0.6730 0.5044 0.4923; 0.8319 0.7492 0.4975; 0.6710 0.6714 0.7470; 0.8352 0.9161 0.7509", "Hf": "0.3325 0.9988 0.4920; 0.5001 0.4172 0.7430", "Li": "0.6678 0.6676 0.2497", "N": "0.0002 0.0028 0.1911; 0.1650 0.2520 0.1909; 0.0017 0.1665 0.4428; 0.1643 0.4187 0.4406; 0.0011 0.0014 0.6915; 0.1681 0.2509 0.6927; 0.0002 0.1671 0.9408; 0.1670 0.4170 0.9416; 0.9995 0.4993 0.1907; 0.1658 0.7468 0.1913; 0.9983 0.6643 0.4413; 0.1534 0.9097 0.4362; 0.9999 0.5002 0.6905; 0.1644 0.7524 0.6907; 0.0003 0.6658 0.9396; 0.1664 0.9163 0.9455; 0.3318 0.0013 0.2003; 0.4998 0.2491 0.1948; 0.3316 0.1792 0.4370; 0.5004 0.4184 0.4495; 0.3315 0.9977 0.6984; 0.4994 0.2359 0.6869; 0.3334 0.1663 0.9456; 0.4986 0.4165 0.9472; 0.3329 0.4994 0.1951; 0.4887 0.7543 0.1863; 0.3324 0.6694 0.4413; 0.5120 0.9112 0.4375; 0.3207 0.5074 0.6859; 0.4982 0.7506 0.6923; 0.3323 0.6656 0.9399; 0.5003 0.9178 0.9432; 0.6678 0.0010 0.1905; 0.8353 0.2478 0.1919; 0.6676 0.1653 0.4411; 0.8352 0.4139 0.4407; 0.6676 0.9974 0.6910; 0.8330 0.2494 0.6914; 0.6665 0.1673 0.9416; 0.8340 0.4163 0.9409; 0.6673 0.4877 0.1911; 0.8449 0.7565 0.1872; 0.6692 0.6668 0.4546; 0.8343 0.9172 0.4407; 0.6796 0.5040 0.6880; 0.8374 0.7531 0.6911; 0.6672 0.6665 0.9386; 0.8335 0.9182 0.9399"}}, "run_times": ["one phase's search with PET-MAD, and its r²SCAN+rVV10 relaxations in our DFT code, 6 runs (96 atoms): 94 to 512 s each on 8 vCPUs (AMD EPYC 9755, Intel Xeon).", "one route's r²SCAN+rVV10 relaxations and elastic bands in our DFT code, with starts and steps from PET-MAD (96 atoms): 516 s on 8 vCPUs (AMD EPYC 9755).", "r²SCAN+rVV10 single points in our DFT code, with a search for lower electronic states and Bader charges (96 atoms): 622 s on 8 vCPUs (AMD EPYC 9755).", "the phases, bands and saddle relaxed again in r²SCAN, in our DFT code, with steps from PET-MAD (96 atoms): 368 s on 8 vCPUs (AMD EPYC 9755).", "r²SCAN single points in our DFT code, with a search for lower electronic states (96 atoms): 243 s on 8 vCPUs (AMD EPYC 9755).", "the phases, bands and saddle relaxed again in PBEsol, in our DFT code, with steps from PET-MAD (96 atoms): 289 s on 8 vCPUs (AMD EPYC 9755).", "PBEsol single points in our DFT code, with a search for lower electronic states (96 atoms): 60 s on 8 vCPUs (AMD EPYC 9755).", "the phases, bands and saddle relaxed again in LDA, in our DFT code, with steps from PET-MAD (96 atoms): 250 s on 8 vCPUs (AMD EPYC 9755).", "LDA single points in our DFT code, with a search for lower electronic states (96 atoms): 48 s on 8 vCPUs (AMD EPYC 9755).", "HSE06 single points in our DFT code, with a search for lower electronic states (96 atoms): 33 s on one H100."]}